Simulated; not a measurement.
{"formula": "K2UMoO6(IO3)2", "space_group": "P2_1/c", "property": "refractive index and optical absorption", "method": {"name": "r²SCAN by independent particles, moved to HSE06's gap, without excitons, local fields, phonons or spin–orbit coupling", "program": "dft", "known_error": "In our tests on 54 crystals with direct gaps over 1.2 eV, it missed the refractive index measured below the gap by 3% on average, while Abbe numbers were about a quarter too high, and absorption near the edge was often only half the measured."}, "notes": ["The onsets share the error of HSE06's gap.", "The remaining notes are on the crystal's structure and ground state.", "Where empty 5f levels set the gap, that in r²SCAN can be far narrower than a hybrid functional's, and we haven't tested it against measurement.", "With spin–orbit coupling a gap in r²SCAN is usually too narrow, so it needn't be nearer the real one than the gap without."], "caution": "Some of these results are doubtful; see the notes after them.", "structure": {"cell": {"a": 11.365, "b": 7.323, "c": 15.844, "beta": 107.73}, "sites": [["K", "4e", -0.0003, 0.2453, 0.0465], ["K", "4e", 0.2415, 0.2415, 0.8578], ["U", "4e", 0.3303, 0.5082, 0.6419], ["Mo", "4e", 0.4199, 0.7467, 0.447], ["I", "4e", 0.0945, 0.7165, 0.73], ["I", "4e", 0.3221, 0.0132, 0.6104], ["O", "4e", 0.0062, 0.6145, 0.7948], ["O", "4e", 0.0112, 0.1859, 0.879], ["O", "4e", 0.1864, 0.018, 0.5163], ["O", "4e", 0.1957, 0.5028, 0.5462], ["O", "4e", 0.1988, 0.5218, 0.7314], ["O", "4e", 0.2813, 0.6801, 0.1696], ["O", "4e", 0.2823, 0.2002, 0.6738], ["O", "4e", 0.3022, 0.6215, 0.3756], ["O", "4e", 0.3923, 0.5243, 0.9241], ["O", "4e", 0.4182, 0.7048, 0.5594], ["O", "4e", 0.4308, 0.1865, 0.0662], ["O", "4e", 0.4657, 0.5132, 0.7365]], "relaxed_in": "r²SCAN", "starting_structure": "a measured one from the Crystallography Open Database"}, "values": {"refractive_index_at_long_wavelengths": 1.86, "electronic_permittivity": 3.44, "refractive_index_at_589_nm": 1.9, "refractive_index_at_589_nm_by_polarisation": {"at 17° from a": 1.88, "along b": 1.9, "at 35° from c": 1.91}, "birefringence_at_long_wavelengths": 0.039, "birefringence_at_589_nm": 0.03, "abbe_number": 27, "onset_of_direct_absorption_at_1_per_μm_eV": 4.03, "onset_above_band_gap_eV": 0.16, "onset_of_direct_absorption_at_10_per_μm_eV": 4.36, "direct_absorption_at_589_nm_per_μm": 0, "efficiency_of_an_ideal_solar_cell_0.5_μm_thick_by_direct_absorption_percent": 0.0}, "ground_state": {"method": "r²SCAN", "program": "dft", "energy_above_hull_meV_per_atom": 0, "magnetic_order": "none"}, "notes_on_the_results": {"notes": ["Every transition is moved up by 1.44 eV, which makes the least direct gap 3.88 eV, as in HSE06. That is also its band gap.", "The transition across r²SCAN's least direct gap, at Γ, is forbidden or nearly so: its Kane energy 2|p|²/m is under 0.01 eV. The first transition at that point whose mean Kane energy is 1 eV or more lies 2.44 eV higher.", "Some polarisation reaches 1 per μm at 4.02 eV, and at 4.33 eV all of them do, a spread of 0.31 eV. The first polarisation lies at 16° from a and the last at 44° from c, 80° apart.", "Up to 11 eV, the mean ε₂, smoothed by 0.1 eV, has peaks of 1.2 at 4.6 eV, 3.9 at 6.7 eV and 4.4 at 8.9 eV.", "With an empty 5f shell, the real absorption can begin far under HSE06's gap. UO₃'s begins about 1 eV under it (Wei et al., Chem. Sci. 16, 6744, 2025), and uranyl salts absorb from 2.5 eV (Skrodzki et al., Sci. Rep. 8, 11629, 2018), though our HSE06 gives UO₂F₂ a gap of 5.0 eV. If p, d or f levels of uranium and I form a band edge, spin–orbit coupling mixes them, which can brighten a weak or forbidden transition, though not one that parity forbids, and can shrink the spread between polarisations. r²SCAN misplaces the f levels of uranium, so the transitions from or to them are unreliable.", "Spin–orbit coupling, which is left out, narrows the band gap by 0.22 eV, and may move the onsets by as much.", "A uranyl group also absorbs light from about 2.5 eV (Skrodzki et al., 2018, Sci. Rep. 8, 11629), by an excitation within the group, which a band gap leaves out.", "The remaining notes are on the crystal's structure and ground state.", "The ground state's band edges weren't searched for again with spin–orbit coupling, so its gap with that may be too wide."]}, "run_times": {"this_property": ["HSE06 single point with band energies (72 atoms, 4 k-points, bands at 6 k-points): 8.2 min on 32 vCPUs (AMD EPYC).", "r²SCAN single point with independent-particle optics (72 atoms, 18 k-points, 621 bands, k·p interpolation between the k-points): 2.0 min on 16 vCPUs (AMD EPYC).", "r²SCAN single point with independent-particle optics (72 atoms, 18 k-points, 1 k-point for the optics, 176 empty bands): 79 s on 16 vCPUs (AMD EPYC).", "Together these used 5.3 vCPU-hours."]}}